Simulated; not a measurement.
{"formula": "Ba3S4I2", "space_group": "C2/c", "property": "point defect", "of": {"defect": "I vacancy"}, "method": {"name": "HSE06 supercell at one k-point, with the atoms held where r²SCAN+rVV10 left them after a search in PBEsol, and corrected for its size", "program": "VASP 6.6.1, with our DFT code for the band gap and the permittivities, and pydefect 0.10.1 for the correction", "known_error": "Seven anion vacancies' levels were 0.5 eV from measured ones on average."}, "notes": ["Charges from +3 to −1 were calculated, in a supercell of 54 atoms whose images lie 10.1 Å apart. There, at one mean-value k-point, away from Γ, VASP relaxed twelve defect structures with PBEsol, and then, with r²SCAN+rVV10, the best at each charge that the defect held. A relaxation stops, often at its first step in the second functional, once it is predicted to gain under 4 meV more in the first or 8 meV in the second, and that gain is counted. One that runs out of steps may have up to 50 meV left. The size correction (after Kumagai and Oba) uses a static permittivity of 8.4 to 9.7 by axis.", "VASP then ran HSE06 on four of the defect's structures and on the perfect cell, with the atoms held. Those are the states that were stable in r²SCAN or might become so, and the hybrid hasn't tested any other charge. The valence-band top is the perfect cell's highest level, moved by r²SCAN's step from its k-point to the true top, and the gap of 3.3 eV is HSE06's by our DFT code. These values leave out spin–orbit coupling, which hardly changes the ground state's gap.", "The remaining notes are on the crystal's structure and ground state.", "The gap in r²SCAN+rVV10 is typically 20 to 30% too narrow, by our tests."], "caution": "Some of these results are doubtful; see the notes after them.", "values": {"host_band_gap_eV": 3.25, "stable_charges": [1, -1], "transition_levels": [{"charges": "+1/-1", "above_valence_band_eV": 1.35, "below_conduction_band_eV": 1.91}]}, "structure": {"cell": {"a": 14.568, "b": 10.126, "c": 8.216, "beta": 101.91}, "sites": [["Ba", "4e", 0, 0.1776, 0.25], ["Ba", "8f", 0.1725, 0.4114, 0.7408], ["S", "8f", 0.0335, 0.4078, 0.9959], ["S", "8f", 0.2014, 0.2901, 0.4001], ["I", "8f", 0.1328, 0.0983, 0.9239]], "relaxed_in": "r²SCAN+rVV10", "starting_structure": "a calculated one from the Open Quantum Materials Database"}, "ground_state": {"method": "r²SCAN+rVV10", "program": "our DFT code", "energy_above_hull_meV_per_atom": 0, "magnetic_order": "none"}, "notes_on_the_results": {"notes": ["As the Fermi level rises through the gap, the defect's charge goes from +1 to −1. (+1/−1) lies 1.35 eV above the valence-band top and 1.91 eV below the conduction-band bottom. It takes more than one electron at once (negative U), and there the charge 0 lies 0.65 eV higher.", "Counting from the valence-band top, the study from r²SCAN+rVV10's energies, in the same gap, has (+1/−1) at 1.15 eV.", "At a charge of +1, its 5 nearest Ba (at first 3.52 to 3.88 Å away) move about 0.1 Å outwards, and its 5 nearest S (at first 3.55 to 4.30 Å away) move about 0.15 Å inwards. At a charge of −1, one S atom nearby moves 3.5 Å, into the empty site, and then has 4 Ba at 3.11 to 3.32 Å.", "At a charge of −1 it has in effect become S on I's site beside a vacancy of S. No barrier to that change was calculated, so a plain vacancy may persist, with other levels. Only the nearest neighbours are listed, so longer bonds may be left out.", "HSE06 often makes so wide a gap too narrow, by a few tenths of an eV or, in the widest, by over 2 eV, so levels may lie further from one edge or both than is given, and one just inside the true gap may be missed."]}, "run_times": {"this_property": ["Our DFT code, r²SCAN single point (18 atoms, 18 k-points): 14 s on 4 vCPUs (AMD EPYC).", "Our DFT code, r²SCAN single point (18 atoms, 72 k-points): 11 s on 16 vCPUs (AMD EPYC).", "Our DFT code, r²SCAN single point with band energies, 3 runs (18 atoms, 18 k-points): from 10 s (bands at 17 k-points) to 17 s (bands at 68 k-points) on 16 vCPUs (AMD EPYC), summing to 41 s.", "Our DFT code, HSE06 single point with band energies (18 atoms, 18 k-points, bands at 2 k-points): 2.5 min on 32 vCPUs (AMD EPYC).", "Our DFT code, r²SCAN single point with band energies (18 atoms, 36 k-points, bands at 4 k-points): 23 s on 4 vCPUs (AMD EPYC).", "Our DFT code, r²SCAN DFPT Γ-point phonons, permittivity and Born charges with their ground state (18 atoms, 30 k-points, further k-points of its own for the field's response): 71 s on 16 vCPUs (AMD EPYC).", "pydefect, finite-size charge corrections, 24 runs: 2 to 5 s each on 4 vCPUs (AMD EPYC), summing to 75 s.", "Its runs, timed or not, include those on the perfect crystal, and the semilocal search for the defect's structures."]}}